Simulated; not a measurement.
{"formula": "Ti2Bi", "space_group": "Cmcm", "property": "Bader charges", "method": {"name": "r²SCAN, with Bader's analysis of the density", "program": "our DFT code", "known_error": "In our tests on over 100 crystals, our DFT code's and VASP's mean charges of an element differed by 0.01 e in the median, and by about 0.3 e at most, in perchlorates, where our DFT code's match a calculation with all the electrons."}, "notes": ["Sites are numbered by element in the order of the structure's list, and are given only where an element's atoms differ by 0.05 e or more.", "A Bader charge is not an oxidation state: in a salt it's usually smaller, and in an alloy it also counts how the atoms share the space.", "Our own script averages the atoms' charges, and gives any maximum of the density on a bond between two like atoms of a non-metal or metalloid to those atoms.", "Electrons between the atoms, as in an electride, count as an atom's unless the density has a maximum there.", "The values leave out spin–orbit coupling.", "The remaining notes are on the crystal's structure and ground state.", "r²SCAN can give a metal moments that are too large, or that the real one lacks, and can choose the wrong order."], "caution": "The crystal's structure or ground state is in some doubt; see the notes after the results.", "values": {"mean_charges_e": {"Ti": 0.69, "Bi": -1.39}, "charges_of_unlike_sites_e": {"Ti1": 0.75, "Ti2": 0.64}, "mean_basin_volumes_Å3": {"Ti": 14.7, "Bi": 29.6}}, "structure": {"cell": {"a": 3.725, "b": 13.799, "c": 4.584}, "sites": [["Ti", "4c", 0, 0.0748, 0.25], ["Ti", "4c", 0, 0.7382, 0.25], ["Bi", "4c", 0, 0.399, 0.25]], "relaxed_in": "r²SCAN", "starting_structure": "a calculated one from the Open Quantum Materials Database"}, "ground_state": {"method": "r²SCAN", "program": "our DFT code", "energy_above_hull_meV_per_atom": 72, "magnetic_order": "antiferromagnetic"}, "notes_on_the_results": {"notes": ["The remaining notes are on the crystal's structure and ground state.", "The crystal lies 72 meV per atom above another structure of this formula, one from the Materials Project in space group I4/mmm.", "In its magnetic order, a distortion strains the crystal by up to 1.0% and shifts atoms by up to 0.01 Å, which is averaged out in the structure that is given."]}, "run_times": {"this_property": ["Our DFT code, r²SCAN single point with Bader charges (12 atoms, 480 k-points, spin-polarised): 2.0 min on 16 vCPUs (Intel Xeon)."]}}